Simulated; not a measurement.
{"material": "amorphous Fe₇₁Ta₂₀C₉", "nominal_atomic_percent": {"C": 9.0, "Fe": 71.0, "Ta": 20.0}, "how_its_cells_were_made": "The learned potential PET-OMat-S 1.0 cooled 4 melts of about 100 atoms (starting temperature 3500 to 3900 K) at 96 to 110 K/ps, with its pressure corrected to DFT's, to 45% of their starting temperature, and then to 300 K in a few ps. VASP, in r²SCAN at one k-point, with collinear spin from a ferromagnetic start, then relaxed each glass's atoms and volume at 0 K. So fast a quench leaves more disorder than a real glass has, and the composition may really crystallise or unmix.", "cell": "Number 1 of 4. One cell's values scatter about the glass's.", "atoms_in_the_cell": {"C": 9, "Fe": 71, "Ta": 20}, "structure": {"method": "A learned potential's quench, relaxed in r²SCAN by VASP.", "cubic_cell_side_angstrom": 10.767, "positions_angstrom": {"C": [[8.85, 6.82, 0.53], [5.93, 4.25, 0.76], [7.54, 3.79, 7.94], [8.2, 10.49, 7.2], [2.96, 3.97, 10.19], [4.23, 7.27, 10.47], [0.97, 9.3, 0.43], [3.46, 9.6, 8.68], [3.91, 0.94, 3.2]], "Fe": [[3.36, 1.47, 1.38], [4.45, 1.67, 6.69], [7.79, 7.07, 5.58], [0.32, 6.28, 8.84], [1.07, 5.81, 5.09], [0.47, 8.94, 2.51], [6.53, 3.21, 5.83], [7.79, 8.43, 10.75], [1.03, 4.05, 9.47], [6.85, 4.58, 9.81], [5.77, 2.98, 8.15], [0.43, 1.65, 5.8], [4.38, 8.09, 3.54], [4.39, 5.47, 0.47], [8.02, 2.5, 9.57], [2.49, 10.13, 3.23], [2.22, 5.49, 7.43], [0.13, 2.04, 8.38], [7.19, 1.1, 4.09], [7.23, 0.65, 0.33], [5.47, 7.89, 5.8], [9.34, 4.31, 8.65], [1.76, 8.35, 9.31], [9.5, 6.55, 7.07], [6.93, 7.58, 3.53], [2.36, 2.22, 3.41], [7.15, 3.44, 3.45], [10.36, 10.64, 7.4], [4.12, 0.84, 8.93], [6.71, 0.88, 6.24], [10.31, 7.64, 4.52], [9.14, 0.41, 5.43], [0.59, 3.69, 3.93], [4.34, 4.42, 6.52], [9.08, 7.63, 2.25], [3.49, 6.01, 2.58], [2.14, 3.76, 1.38], [10.72, 7.57, 0.28], [4.85, 3.87, 2.4], [5.76, 1.45, 2.23], [9.89, 8.55, 8.86], [2.79, 0.68, 5.17], [8.5, 1.23, 2.29], [9.1, 9.6, 3.67], [0.49, 10.65, 9.66], [8.4, 4.48, 6.22], [4.72, 2.52, 4.41], [9.33, 8.86, 6.34], [2.98, 4.48, 4.17], [3.0, 3.06, 8.24], [2.04, 5.94, 10.59], [3.41, 6.56, 5.48], [1.97, 7.77, 3.95], [2.75, 10.36, 10.38], [7.48, 3.07, 1.09], [4.81, 9.92, 7.13], [1.32, 0.35, 1.27], [8.65, 2.05, 7.23], [0.69, 9.88, 5.07], [4.37, 10.13, 1.74], [5.44, 7.61, 1.45], [3.15, 9.04, 5.62], [7.27, 9.49, 5.33], [2.42, 3.0, 5.94], [8.92, 0.15, 9.28], [8.47, 6.53, 9.41], [4.29, 5.04, 8.9], [6.05, 6.87, 9.81], [2.02, 1.94, 10.14], [9.56, 3.53, 2.37], [9.11, 2.72, 4.73]], "Ta": [[4.01, 7.54, 8.02], [4.8, 2.79, 10.53], [5.06, 10.42, 4.44], [0.04, 1.02, 3.27], [6.9, 9.69, 2.18], [2.74, 8.15, 1.16], [6.52, 5.69, 7.46], [0.78, 6.07, 2.43], [7.19, 8.54, 7.94], [2.12, 0.22, 7.59], [9.63, 10.03, 0.89], [7.18, 5.79, 1.51], [5.12, 9.3, 10.12], [1.09, 7.88, 6.73], [10.12, 2.06, 0.27], [0.07, 4.1, 6.6], [6.56, 0.52, 8.62], [5.71, 5.49, 4.43], [9.94, 4.98, 0.32], [9.09, 5.43, 4.05]]}}, "density": {"method": "The volume that VASP's r²SCAN gave after the learned potential's quench.", "known_error": "Against 31 measured amorphous metals it was 3% high on average, and its root-mean-square error in a change was 9%.", "g_per_cm3": 10.2}}